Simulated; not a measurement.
{"case": "Ge in place of Si at the interface of NiSi(010) on Si(001)", "method": "The results below are calculated by density functional theory, and not measured. Each follows the name of its functional. The learned potential PET-MAD relaxed 255 starting structures. From its lowest, r²SCAN in our DFT code (PAW, 500 eV, Gaussian smearing of 0.1 eV) relaxed 18 to 0.02 eV/Å on a shifted 3×3 k-mesh, and gave the listed sites' values on 6×6. The slab has a dipole correction. Its two ends are held, at the distance that PET-MAD's relaxation or else the clean cell gave, unless r²SCAN's stress across it was over 0.3 GPa and so reset that. HSE06, also in our DFT code, ran on the whole cell at r²SCAN's structures. Its value is its difference from r²SCAN on 4×4, added to r²SCAN's. Taking that on 3×3 instead moves the energies and shifts that are given by up to 0.01 eV. For 4 of HSE06's sites our DFT code warned that a state with a gap or unpaired electrons might lie lower, which wasn't pursued. Band edges are the bulk crystal's in the same functional, placed in the cell by the potential at its atoms. For the lower density, only each region's lowest site, and any undistorted rival of a distorted one, were relaxed again by r²SCAN in a wider cell, with spin where they had it and values on 3×3. The meshes leave a change of under about 0.03 eV between the densities unresolved. A site has spin only where a moment is given. Nothing has spin–orbit coupling.", "check_against_measurements": "This method failed its check against measurements: r²SCAN missed 14 segregation and partition energies at silicides and germanides by 0.46 eV (root mean square), against 0.28 eV for guessing zero, though nearly all of those rest on one study each and about half weren't at equilibrium. Its shifts at the lowest site missed 22 measured changes in the effective barrier, mostly at unknown densities of dopant, by 0.26 eV, against 0.29 eV for guessing no change, and had the right sign for only 11 of the 15 that were 0.1 eV or more. No measurement tested the segregation energy from the semiconductor's interior, which site is lowest, the barriers themselves, or any value in HSE06 or at the lower density.", "numerical_checks": "In 24 cases at contacts, r²SCAN single points in VASP came within 0.08 eV of our DFT code's for one segregation energy each and any shift, and a finer k-mesh moved those by up to 0.04 eV. A longer search found no lower site for that energy but for a form of Se in Si that only a dense sheet can take. A slab thinner by a fifth moved four dopants' energies at one contact by up to 0.07 eV from the semiconductor's interior and 0.13 eV from the metal's.", "limits": "This is one ordered interface at 0 K, with one dopant atom in each cell. It has no steps, dislocations, vacancies, clusters or second phases, which can dominate a real sample, and nothing tests whether so much of the dopant would dissolve.", "interface": "Calculated figures here are r²SCAN's, unless another method is named. NiSi (MnP type, space group Pnma, with a = 5.11, b = 3.35 and c = 5.57 Å before straining) is laid with its (010) face on Si(001), and its [0 0 1] direction along the semiconductor's [1 0 0]. The semiconductor has r²SCAN's own lattice, and the contact is strained to fit it, by −2.2% along that direction and +6.6% across it. This orientation was picked because it fits a small cell, and needn't be the one in which a real film grows. The Si ends in a plane of 4 Si. The next plane has 2 Si, and the one over it 4 Ni and 4 Si. At the interface, 2 Si lie off the contact's own sites, and are counted with it. The bonds from the semiconductor to the contact, up to 1.2 times the sum of the covalent radii, are 6 Si–Ni of 2.38 to 2.42 Å and 4 Si–Si of 2.37 to 2.39 Å. The slab has 29 Å of the semiconductor under 16 Å of the contact. The contact's far face is held on the strained crystal's sites, and is bare. Hydrogen closes every bond of the semiconductor's far face. The learned potential PET-MAD searched over where each crystal ends and how the two lie, with single atoms of Ni and Si added or removed, and r²SCAN relaxed 10 of its lowest structures. The lowest of those was taken. Short anneals with that potential then found no lower arrangement of the same atoms. The search may have missed a lower structure, and kept only abrupt ones, so any mixing or further reaction of the two crystals is left out. The structure wasn't compared with a measured one.", "definitions": "The segregation energy is that of the cell with Ge on the lowest site found at the interface, less that with it on the lowest found in one side's interior, both in place of Si. It is negative where the dopant prefers the interface, which reaches from about 3.8 Å under the boundary to 4.1 Å over it. The boundary is the height at which Si, below, meets NiSi. The energies in sites count from that lowest site at the interface. Every cell is neutral and has one dopant, so in an interior too the dopants form a sheet. Its carriers can pass to the other side, 1 to 2 nm away, so that reference isn't a bulk crystal's at a set Fermi level. The shift is the doped cell's barrier for electrons less the clean cell's, from the electrostatic potential at the deep atoms of each side, so that it includes any band bending in the first 1 to 2 nm. The barrier for holes changes by as much the other way. A barrier lies between the Fermi level and a band edge of bulk Si, and is negative where the Fermi level is in that band. Ge was also tried in place of Ni or as an interstitial, with DFT only where the potential put that near the lowest. Sites that replace different atoms are compared at the chemical potentials that the crystals Si and NiSi set.", "dopant_density_in_1e14_per_cm2": 1.69, "segregation_energy_eV": {"from the interior of Si": {"r2SCAN": -0.02, "HSE06": -0.04}, "from the interior of NiSi": {"r2SCAN": -0.46, "HSE06": -0.41}}, "electron_barrier_shift_eV": {"r2SCAN": -0.01, "HSE06": -0.02}, "lowest_site_at_the_interface": {"relaxed_in": "r2SCAN", "place": "the first atomic layer of Si", "sort": "in place of Si", "height_over_the_boundary_A": -0.4, "neighbours": "3 Si at 2.42 to 2.45 Å and 1 Ni at 2.46 Å", "replaces_atom": 81}, "partition_energy_eV": {"inside NiSi less inside Si": {"r2SCAN": 0.44, "HSE06": 0.37}}, "barriers_eV": {"r2SCAN": {"clean": {"for electrons": 0.51, "for holes": 0.27}, "doped": {"for electrons": 0.5, "for holes": 0.28}}, "HSE06": {"clean": {"for electrons": 0.69, "for holes": 0.46}, "doped": {"for electrons": 0.67, "for holes": 0.48}}}, "at_a_lower_density_in_r2SCAN": {"dopant_density_in_1e14_per_cm2": 0.84, "segregation_energy_eV": {"from the interior of Si": -0.02, "from the interior of NiSi": -0.46}, "electron_barrier_shift_eV": -0.01, "neighbours_at_the_interface": "3 Si at 2.43 to 2.46 Å and 1 Ni at 2.47 Å"}, "sites": [{"relaxed_in": "r2SCAN", "place": "the interior of Si", "sort": "in place of Si", "height_over_the_boundary_A": -15.3, "neighbours": "4 Si at 2.39 Å", "replaces_atom": 43, "counts_as_the_interface": false, "energy_eV": {"r2SCAN": 0.02, "HSE06": 0.04}}, {"relaxed_in": "r2SCAN", "place": "the seventh atomic layer of Si", "sort": "in place of Si", "height_over_the_boundary_A": -8.5, "neighbours": "4 Si at 2.39 Å", "replaces_atom": 57, "counts_as_the_interface": false, "energy_eV": {"r2SCAN": 0.02}}, {"relaxed_in": "r2SCAN", "place": "the third atomic layer of Si", "sort": "in place of Si", "height_over_the_boundary_A": -3.1, "neighbours": "4 Si at 2.37 to 2.41 Å", "replaces_atom": 79, "counts_as_the_interface": true, "energy_eV": {"r2SCAN": 0.02}, "electron_barrier_shift_eV": {"r2SCAN": 0.0}}, {"relaxed_in": "r2SCAN", "place": "the third atomic layer of Si", "sort": "in place of Si", "height_over_the_boundary_A": -3.1, "neighbours": "4 Si at 2.38 to 2.42 Å", "replaces_atom": 84, "counts_as_the_interface": true, "energy_eV": {"r2SCAN": 0.0, "HSE06": 0.01}, "electron_barrier_shift_eV": {"r2SCAN": -0.01, "HSE06": -0.01}}, {"relaxed_in": "r2SCAN", "place": "the second atomic layer of Si", "sort": "in place of Si", "height_over_the_boundary_A": -1.7, "neighbours": "4 Si at 2.40 to 2.44 Å", "replaces_atom": 85, "counts_as_the_interface": true, "energy_eV": {"r2SCAN": 0.01}, "electron_barrier_shift_eV": {"r2SCAN": -0.01}}, {"relaxed_in": "r2SCAN", "place": "the first atomic layer of Si", "sort": "in place of Si", "height_over_the_boundary_A": -0.4, "neighbours": "3 Si at 2.42 to 2.45 Å and 1 Ni at 2.46 Å", "replaces_atom": 81, "counts_as_the_interface": true, "energy_eV": {"r2SCAN": 0.0, "HSE06": 0.0}, "electron_barrier_shift_eV": {"r2SCAN": -0.01, "HSE06": -0.02}}, {"relaxed_in": "r2SCAN", "place": "the interior of NiSi", "sort": "in place of Si", "height_over_the_boundary_A": 8.1, "neighbours": "6 Ni at 2.35 to 2.46 Å", "replaces_atom": 138, "counts_as_the_interface": false, "energy_eV": {"r2SCAN": 0.46, "HSE06": 0.41}}], "change_in_an_electrons_potential_energy": {"about": "In r²SCAN, with the dopant on that lowest site: the median over the other atoms in slices of 4 Å, against the deep atoms of Si.", "height_over_the_boundary_A": [-29, -26, -22, -18, -14, -10, -6, -2, 2, 6, 10, 14, 16], "eV": [0.0, 0.0, 0.0, 0.0, 0.0, 0.0, 0.0, 0.0, 0.02, 0.02, 0.01, 0.01, 0.01]}, "structures": {"about": "Cartesian positions in Å, both relaxed in r²SCAN. The doped one has the lowest site at the interface, and began from PET-MAD's relaxed structure. Atoms count from 1.", "cell": [[7.6993, 0.0, 0.0], [0.0, 7.6993, 0.0], [0.0, 0.0, 59.3897]], "boundary_z": 36.74, "held_atoms": [1, 2, 9, 10, 17, 18, 25, 26, 33, 34, 35, 36, 37, 38, 39, 40, 147, 148, 149, 150, 151, 152, 153, 154, 171, 172, 173, 174, 175, 176, 177, 178], "clean": ["Si 3.556 3.858 7.799", "Si 3.904 5.784 9.083", "Si 5.825 1.932 10.444", "Si 5.786 3.856 11.804", "Si 0.011 0.006 13.166", "Si 0.012 1.930 14.528", "Si 1.937 5.778 15.891", "Si 1.935 0.003 17.253", "Si 3.557 0.009 7.796", "Si 3.905 1.933 9.083", "Si 5.825 5.782 10.444", "Si 5.786 0.007 11.805", "Si 0.011 3.855 13.166", "Si 0.012 5.779 14.528", "Si 1.937 1.929 15.890", "Si 1.935 3.853 17.253", "Si 7.407 3.858 7.796", "Si 0.055 5.782 9.083", "Si 1.975 1.932 10.444", "Si 1.937 3.856 11.805", "Si 3.861 0.006 13.166", "Si 3.862 1.930 14.528", "Si 5.786 5.778 15.890", "Si 5.784 0.003 17.253", "Si 7.406 0.008 7.799", "Si 0.055 1.934 9.083", "Si 1.975 5.782 10.444", "Si 1.936 0.007 11.805", "Si 3.861 3.855 13.166", "Si 3.862 5.780 14.528", "Si 5.786 1.929 15.891", "Si 5.784 3.853 17.253", "H 2.082 3.857 7.602", "H 4.118 3.859 6.424", "H 2.084 0.009 7.591", "H 4.127 0.008 6.425", "H 0.279 3.859 6.425", "H 5.935 3.858 7.588", "H 5.932 0.008 7.600", "H 0.270 0.008 6.425", "Si 3.859 3.852 18.615", "Si 3.857 5.776 19.977", "Si 5.782 1.925 21.340", "Si 5.781 3.850 22.701", "Si 0.006 -0.002 24.063", "Si 0.001 1.922 25.426", "Si 1.928 5.769 26.794", "Si 1.928 0.003 28.147", "Si 3.855 3.844 29.509", "Si 3.859 0.002 18.615", "Si 3.858 1.926 19.977", "Si 5.782 5.775 21.338", "Si 5.780 -0.001 22.702", "Si 0.005 3.848 24.064", "Si 0.007 5.772 25.425", "Si 1.929 1.922 26.781", "Si 1.926 3.838 28.152", "Si 3.848 -0.007 29.513", "Si 0.009 3.852 18.615", "Si 0.008 5.776 19.977", "Si 1.932 1.925 21.338", "Si 1.931 3.848 22.702", "Si 3.855 -0.002 24.064", "Si 3.857 1.923 25.425", "Si 5.779 5.772 26.781", "Si 5.776 7.688 28.152", "Si -0.002 3.842 29.513", "Si 0.010 0.002 18.615", "Si 0.008 1.926 19.977", "Si 1.932 5.774 21.340", "Si 1.931 0.001 22.701", "Si 3.856 3.848 24.063", "Si 3.851 5.772 25.426", "Si 5.778 1.919 26.794", "Si 5.778 3.852 28.147", "Si 0.005 -0.005 29.509", "Si 3.829 5.765 30.875", "Si 5.771 1.904 32.279", "Si 5.777 3.892 33.576", "Si 0.016 0.007 34.948", "Si 7.343 1.905 36.366", "Si 3.870 1.921 30.871", "Si 5.776 5.771 32.189", "Si 5.762 7.633 33.616", "Si 7.671 3.826 34.983", "Si 0.278 5.784 36.328", "Ni 5.711 1.511 38.063", "Ni 5.641 5.404 40.013", "Ni 7.067 2.993 39.952", "Ni 7.149 6.713 38.418", "Si 4.907 7.123 38.496", "Si 7.265 0.743 39.878", "Si 0.269 5.192 39.936", "Si 5.413 3.681 38.493", "Ni 5.702 1.501 41.604", "Ni 5.645 5.414 43.167", "Ni 7.077 2.988 43.218", "Ni 7.123 6.811 41.546", "Si 4.842 7.041 41.595", "Si 7.313 0.703 43.198", "Si 0.212 5.178 43.202", "Si 5.453 3.766 41.587", "Si 5.757 5.413 37.058", "Si 7.679 1.916 30.875", "Si 1.922 5.754 32.279", "Si 1.927 0.042 33.577", "Si 3.866 3.857 34.947", "Si 3.494 5.755 36.365", "Si 0.021 5.770 30.871", "Si 1.927 1.921 32.189", "Si 1.912 3.784 33.616", "Si 3.821 7.676 34.983", "Si 4.127 1.934 36.328", "Ni 1.861 5.361 38.063", "Ni 1.791 1.555 40.013", "Ni 3.217 6.843 39.952", "Ni 3.299 2.863 38.418", "Si 1.058 3.274 38.496", "Si 3.416 4.592 39.878", "Si 4.119 1.342 39.936", "Si 1.563 7.531 38.493", "Ni 1.852 5.351 41.604", "Ni 1.795 1.564 43.167", "Ni 3.227 6.838 43.218", "Ni 3.274 2.961 41.546", "Si 0.992 3.191 41.595", "Si 3.464 4.552 43.198", "Si 4.061 1.329 43.202", "Si 1.604 7.615 41.587", "Si 1.907 1.563 37.058", "Ni 1.836 5.368 44.813", "Ni 1.794 1.559 46.457", "Ni 3.224 6.838 46.417", "Ni 3.272 2.939 44.824", "Si 1.011 3.174 44.820", "Si 3.465 4.565 46.432", "Si 4.068 1.321 46.430", "Si 1.603 7.654 44.816", "Ni 1.843 5.353 48.039", "Ni 1.795 1.554 49.633", "Ni 3.222 6.834 49.646", "Ni 3.274 2.944 48.051", "Si 0.991 3.185 48.040", "Si 3.461 4.565 49.681", "Si 4.069 1.315 49.676", "Si 1.602 7.620 48.042", "Ni 1.846 5.352 51.273", "Ni 1.801 1.547 52.890", "Ni 3.231 6.826 52.890", "Ni 3.276 2.932 51.273", "Si 1.002 3.167 51.273", "Si 3.466 4.553 52.890", "Si 4.075 1.312 52.890", "Si 1.611 7.626 51.273", "Ni 5.685 1.518 44.813", "Ni 5.644 5.409 46.457", "Ni 7.074 2.988 46.417", "Ni 7.122 6.789 44.824", "Si 4.860 7.024 44.820", "Si 7.315 0.715 46.432", "Si 0.219 5.170 46.430", "Si 5.453 3.804 44.816", "Ni 5.693 1.503 48.039", "Ni 5.645 5.404 49.633", "Ni 7.072 2.984 49.646", "Ni 7.124 6.794 48.051", "Si 4.840 7.035 48.040", "Si 7.311 0.716 49.681", "Si 0.220 5.164 49.676", "Si 5.452 3.770 48.042", "Ni 5.695 1.502 51.273", "Ni 5.651 5.397 52.890", "Ni 7.080 2.977 52.890", "Ni 7.125 6.782 51.273", "Si 4.851 7.017 51.273", "Si 7.315 0.703 52.890", "Si 0.225 5.162 52.890", "Si 5.460 3.776 51.273"], "doped": ["Si 3.556 3.858 7.756", "Si 3.904 5.784 9.039", "Si 5.825 1.931 10.400", "Si 5.787 3.856 11.761", "Si 0.012 0.004 13.123", "Si 0.014 1.929 14.484", "Si 1.939 5.777 15.847", "Si 1.938 0.002 17.209", "Si 3.557 0.009 7.753", "Si 3.905 1.933 9.040", "Si 5.824 5.781 10.400", "Si 5.787 0.006 11.761", "Si 0.012 3.854 13.122", "Si 0.014 5.778 14.485", "Si 1.939 1.927 15.846", "Si 1.938 3.851 17.209", "Si 7.407 3.858 7.753", "Si 0.055 5.782 9.040", "Si 1.975 1.932 10.400", "Si 1.937 3.856 11.761", "Si 3.862 0.005 13.122", "Si 3.864 1.929 14.485", "Si 5.788 5.777 15.847", "Si 5.788 0.002 17.209", "Si 7.406 0.008 7.755", "Si 0.055 1.934 9.039", "Si 1.975 5.781 10.400", "Si 1.937 0.006 11.761", "Si 3.862 3.854 13.123", "Si 3.864 5.779 14.485", "Si 5.788 1.927 15.847", "Si 5.788 3.852 17.209", "H 2.082 3.857 7.558", "H 4.118 3.859 6.381", "H 2.084 0.009 7.547", "H 4.127 0.008 6.381", "H 0.279 3.859 6.382", "H 5.935 3.858 7.545", "H 5.932 0.008 7.556", "H 0.270 0.008 6.381", "Si 3.863 3.850 18.571", "Si 3.862 5.774 19.933", "Si 5.786 1.923 21.297", "Si 5.786 3.849 22.658", "Si 0.012 -0.005 24.020", "Si 0.007 1.920 25.380", "Si 1.934 5.767 26.753", "Si 1.933 0.003 28.105", "Si 3.862 3.838 29.465", "Si 3.862 0.000 18.571", "Si 3.862 1.925 19.934", "Si 5.786 5.773 21.295", "Si 5.785 -0.004 22.659", "Si 0.011 3.846 24.020", "Si 0.013 5.770 25.384", "Si 1.933 1.920 26.737", "Si 1.932 3.834 28.110", "Si 3.855 -0.004 29.468", "Si 0.013 3.850 18.571", "Si 0.013 5.774 19.934", "Si 1.937 1.923 21.296", "Si 1.936 3.847 22.659", "Si 3.860 -0.005 24.022", "Si 3.863 1.920 25.383", "Si 5.785 5.769 26.741", "Si 5.784 7.687 28.110", "Si 0.006 3.840 29.475", "Si 0.013 0.000 18.572", "Si 0.012 1.925 19.934", "Si 1.937 5.772 21.297", "Si 1.937 -0.002 22.658", "Si 3.861 3.846 24.021", "Si 3.857 5.770 25.385", "Si 5.786 1.917 26.750", "Si 5.786 3.848 28.105", "Si 0.011 -0.007 29.471", "Si 3.835 5.765 30.819", "Si 5.781 1.904 32.247", "Si 5.775 3.899 33.538", "Si 0.032 -0.033 34.890", "Ge 7.307 1.915 36.297", "Si 3.879 1.919 30.835", "Si 5.773 5.771 32.141", "Si 5.768 7.626 33.578", "Si 7.684 3.874 34.920", "Si 0.286 5.786 36.315", "Ni 5.668 1.508 38.091", "Ni 5.645 5.407 40.017", "Ni 7.072 2.994 39.946", "Ni 7.147 6.708 38.411", "Si 4.902 7.113 38.491", "Si 7.259 0.742 39.869", "Si 0.273 5.197 39.930", "Si 5.420 3.692 38.492", "Ni 5.703 1.502 41.604", "Ni 5.645 5.415 43.162", "Ni 7.078 2.989 43.217", "Ni 7.124 6.814 41.544", "Si 4.839 7.043 41.591", "Si 7.314 0.703 43.197", "Si 0.213 5.181 43.200", "Si 5.456 3.765 41.586", "Si 5.761 5.412 37.040", "Si 7.687 1.914 30.840", "Si 1.938 5.754 32.231", "Si 1.949 0.033 33.539", "Si 3.872 3.851 34.927", "Si 3.500 5.749 36.342", "Si 0.027 5.768 30.834", "Si 1.936 1.919 32.155", "Si 1.931 3.790 33.574", "Si 3.836 7.671 34.961", "Si 4.107 1.927 36.316", "Ni 1.870 5.367 38.047", "Ni 1.788 1.559 40.006", "Ni 3.213 6.844 39.948", "Ni 3.309 2.871 38.419", "Si 1.070 3.285 38.497", "Si 3.419 4.597 39.877", "Si 4.115 1.341 39.938", "Si 1.558 7.533 38.487", "Ni 1.851 5.354 41.599", "Ni 1.796 1.565 43.165", "Ni 3.226 6.839 43.217", "Ni 3.273 2.962 41.540", "Si 0.992 3.192 41.593", "Si 3.462 4.553 43.195", "Si 4.061 1.330 43.199", "Si 1.602 7.619 41.583", "Si 1.907 1.571 37.064", "Ni 1.836 5.369 44.814", "Ni 1.795 1.560 46.456", "Ni 3.225 6.839 46.416", "Ni 3.273 2.941 44.822", "Si 1.011 3.176 44.819", "Si 3.465 4.565 46.431", "Si 4.069 1.322 46.428", "Si 1.604 7.655 44.815", "Ni 1.843 5.353 48.038", "Ni 1.795 1.554 49.633", "Ni 3.222 6.835 49.646", "Ni 3.274 2.945 48.051", "Si 0.990 3.185 48.039", "Si 3.461 4.565 49.681", "Si 4.070 1.315 49.675", "Si 1.603 7.621 48.041", "Ni 1.846 5.352 51.273", "Ni 1.801 1.547 52.890", "Ni 3.231 6.826 52.890", "Ni 3.276 2.932 51.273", "Si 1.002 3.167 51.273", "Si 3.466 4.553 52.890", "Si 4.075 1.312 52.890", "Si 1.611 7.626 51.273", "Ni 5.685 1.520 44.810", "Ni 5.644 5.410 46.456", "Ni 7.074 2.989 46.414", "Ni 7.122 6.790 44.822", "Si 4.860 7.024 44.818", "Si 7.314 0.716 46.430", "Si 0.219 5.171 46.429", "Si 5.453 3.807 44.812", "Ni 5.693 1.504 48.038", "Ni 5.645 5.404 49.633", "Ni 7.072 2.985 49.647", "Ni 7.124 6.795 48.051", "Si 4.840 7.035 48.040", "Si 7.310 0.716 49.681", "Si 0.220 5.165 49.676", "Si 5.453 3.771 48.042", "Ni 5.695 1.502 51.273", "Ni 5.651 5.397 52.890", "Ni 7.080 2.977 52.890", "Ni 7.125 6.782 51.273", "Si 4.851 7.017 51.273", "Si 7.315 0.703 52.890", "Si 0.225 5.162 52.890", "Si 5.460 3.776 51.273"]}, "run_times": ["r²SCAN relaxation in our DFT code, 23 runs (178 to 356 atoms): 211 to 538 s each on 16 vCPUs (AMD EPYC, Intel Xeon).", "search of the dopant's sites with the learned potential PET-MAD (178 atoms): 1,008 s on 16 vCPUs (AMD EPYC).", "r²SCAN single point in our DFT code, 24 runs (2 to 178 atoms): 3 to 1,050 s each on 16 vCPUs (AMD EPYC, Intel Xeon).", "HSE06 single point in our DFT code, 5 runs (178 atoms): 554 to 1,113 s each on 60 vCPUs (AMD EPYC, Intel Xeon).", "HSE06 single point in our DFT code, 5 runs (178 atoms): 417 to 514 s each on 32 vCPUs (AMD EPYC).", "run in our DFT code that needed a larger machine, 2 runs (356 atoms): 516 to 602 s each on 16 vCPUs (AMD EPYC).", "r²SCAN relaxation in our DFT code, 2 runs (356 atoms): 189 to 254 s each on 60 vCPUs (AMD EPYC, Intel Xeon).", "r²SCAN single point in our DFT code, 4 runs (356 atoms): 265 to 412 s each on 32 vCPUs (AMD EPYC).", "r²SCAN band edges of a bulk crystal in our DFT code, 2 runs (2 atoms): 5 s each on 16 vCPUs (AMD EPYC).", "HSE06 band edges of a bulk crystal in our DFT code (2 atoms): 7 s on 16 vCPUs (AMD EPYC)."]}